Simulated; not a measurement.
{"title": "Co-reactant's ligand exchange, on hydroxylated hexagonal La₂O₃(0001), with 10.0 OH per nm²: first Zr(NEtMe)₄ binds at O–H and loses NEtMe as HNEtMe; and in this step H₂O replaces the grafted group's NEtMe with OH, releasing HNEtMe", "sort": "co-reactant's ligand exchange", "process": "Steps of this sort occur in a co-reactant's half-cycle of atomic layer deposition. These molecules and this surface are one of many combinations that were calculated for comparison, and need not be a working process.", "equation": "O–Zr(NEtMe)₃* + H₂O → O–Zr(NEtMe)₂(OH)* + HNEtMe", "notation": "A star marks what is bound to the surface. The atoms before a grafted atom count the surface's hydrogens that its ligands have taken, and it may be bonded to more. NEtMe is ethylmethylamido.", "surface": "hydroxylated hexagonal La₂O₃(0001), with 10.0 OH per nm², carrying the product of O–H* + Zr(NEtMe)₄ → O–Zr(NEtMe)₃* + HNEtMe. Its Zr atom is bonded to one O and one OH of the face's own", "molecules": ["Zr(NEtMe)₄, tetrakis(ethylmethylamido)zirconium (TEMAZ)", "H₂O, water", "HNEtMe, ethylmethylamine"], "series": [{"series": "on several surfaces: first Zr(NEtMe)₄ binds at X–H and loses NEtMe as HNEtMe; and in this step H₂O replaces the grafted group's NEtMe with OH, releasing HNEtMe", "what_changes": "the surface", "here": "hydroxylated hexagonal La₂O₃(0001), with 10.0 OH per nm²"}, {"series": "on hydroxylated hexagonal La₂O₃(0001), with 10.0 OH per nm²: first M(NEtMe)₄ binds at O–H and loses NEtMe as HNEtMe; and in this step H₂O replaces the grafted group's NEtMe with OH, releasing HNEtMe", "what_changes": "the central atom M", "here": "Zr"}, {"series": "on hydroxylated hexagonal La₂O₃(0001), with 10.0 OH per nm²: first ZrL₄ binds at O–H and loses L as HL; and in this step H₂O replaces the grafted group's L with OH, releasing HL", "what_changes": "the ligand L", "here": "NEtMe"}], "method": {"slab": "The slab was cut from the bulk crystal, with 2 layers of five planes, of which the lowest is held. Water was split on it, at places that were sought with the learned potential PET-MAD and ranked in r²SCAN+rVV10. Its top layer is an oxyhydroxide, with one OH in twelve buried. Its back is bare and relaxed. The cell has r²SCAN+rVV10's own lattice constants. The ending has many forms. This is the lowest that a search found in this cell, and an adsorbate may bring about a lower one. For this record DFT relaxed all but the 45 held atoms of the slab's 144 (La₃₆ZrC₉H₃₅N₃O₆₀), in a periodic cell of 11.79 by 11.79 Å at 120° (1.20 nm²) that is 30 Å high.", "dft": "Plane-wave PAW DFT in our DFT code, with a cutoff of 540 eV (around which the plane waves fade out), the Γ point alone, Gaussian smearing of 0.01 eV and a dipole correction. Each gas is one molecule in a box, at the same cutoff. Structures were converged on r²SCAN+rVV10's own forces, to 0.03 eV/Å unless a doubt says otherwise, by our optimiser, in which a learned potential only chooses the next point. Each energy is then a single point with a search for lower electronic states, magnetic ones included. The values in HSE06-D3(BJ), rev-vdW-DF2, RPBE and ωB97M-V are such single points on r²SCAN+rVV10's structures, and not those methods' own minima or saddles. RPBE has no dispersion term, so can put a state that dispersion binds, as it does a large adsorbed molecule, far too high.", "search": "Paths were searched with the potential PET-MAD (PET-MAD-S 1.6, learned from r²SCAN without spin), with D3(BJ) added. From 11 choices of reacting atoms it relaxed 288 poses with the bonds half made, tried to climb from 35 of them to saddles, and drove the bonds from 20 other starts, and found 27 paths, repeats included. The choices were of these sorts: at the grafted Zr, with the molecule's hydrogen going straight to the NEtMe; at the grafted Zr, with the molecule's proton passed on by an OH bonded to three La; at the grafted Zr, with the molecule's proton passed on by an OH bonded to two La and one Zr. A second learned potential made 181 further searches for saddles and relaxed 200 poses of the adsorbed gas. 7 of the lowest paths were then tried in DFT. The record gives one that runs downhill from the gas if there is one, and otherwise the lowest, preferring those without side reactions. Each saddle has a negative curvature in DFT, and was followed down on both sides. A lower path, or another reaction altogether, may exist. Any barrier between the gas and the path's start wasn't searched for in DFT. For the product, DFT also began from a like step's form, with this step's elements put in and relaxed on a learned potential.", "zero_point_terms": "They are harmonic, from the vibrations of 16 atoms at and around the reacting bonds, with all the others held. Each is for r²SCAN+rVV10's own states, and needn't suit a method whose value is between others. None is given for a value whose free molecule isn't wholly among those atoms.", "warnings": "The optimiser's points go through the program's interface for dynamics, which can warn of a trajectory's energy whenever the search jumps to an unrelated structure. A real change of electronic state at a given structure shows against its single point, and is then listed as a doubt."}, "known_errors": ["This sort of step missed our check against measurements. Against 4 measured apparent activation energies, of silanes with silica's OH and of water with Al–CH₃, with zero-point terms added, r²SCAN+rVV10 was off by 0.27 eV on average (31% of their mean size), and too low in 2. On the same structures the error was 0.26 eV (30%) in HSE06-D3(BJ), 0.28 eV (33%) in rev-vdW-DF2, 0.48 eV (56%) in RPBE. Of 5 differences over 0.3 eV between those cases, r²SCAN+rVV10 had the right sign in 3, and was off by 0.45 eV (55%) on average. One reference was measured in supercritical CO₂, and one is our slope through two measured rates. No barrier of a metal precursor, or on a nitride, was checked. As a rough test of energies, one molecule's ligand exchanges in r²SCAN+rVV10 released this share of a whole cycle's measured heat, which includes the film's condensation: 72% for Al₂O₃.", "In 97 random steps of this kind, searched with one potential, a second search with twice the tries found a path more than 0.1 eV lower, or one with no barrier, in 16, where barriers averaged 0.9 eV. Three slower ones hadn't ended, and neither search can find a mechanism that wasn't among its routes.", "On our structures, mostly of non-metals, VASP's single points repeated 133 of r²SCAN+rVV10's barriers to 0.008 eV on average (1% of their mean size), and 159 reaction energies to 0.012 eV (1%). A finer k-mesh moved such values by under 0.01 eV on average (under 1%), and by 0.17 eV at most.", "Energies are electronic ones, extrapolated to no smearing, with no zero-point, thermal or entropy terms and no spin–orbit coupling. They hold for this slab and coverage, and the slab's size wasn't varied for this case."], "doubts": ["Some of these results are doubtful; see the notes after them."], "reacting_bonds": {"site_and_mechanism": "at the grafted Zr, with the molecule's proton passed on by an OH bonded to three La", "bonds_to_form": ["Zr108–O145", "H146–O88", "H97–N123"], "bonds_to_break": ["O145–H146", "O88–H97"], "bonds_free_to_break_or_stay": ["Zr108–N123"]}, "outcome": "One saddle was found on the path. The path's largest rise is from the path's end to the products apart.", "values": [{"quantity": "barrier, for a later part of the step", "definition": "The energy of the saddle less that of the adsorbed complex. The path itself starts 0.07 eV above the latter, and no barrier between those two was calculated. In ωB97M-V, another of the path's saddles or minima gives a larger value, which is the one given.", "eV": {"r²SCAN+rVV10": 0.08, "HSE06-D3(BJ)": 0.2, "rev-vdW-DF2": 0.23, "RPBE": 0.5, "ωB97M-V": 0.02}, "agreement": "The slab's 4 methods with dispersion span 0.21 eV.", "zero_point_term_to_add_eV": {"r²SCAN+rVV10": -0.04}}, {"quantity": "saddle's energy from the gas, for a later part of the step", "definition": "The energy of the saddle less that of the reactants apart. It's negative where the saddle lies below the gas's level.", "eV": {"r²SCAN+rVV10": -0.78, "HSE06-D3(BJ)": -0.64, "rev-vdW-DF2": -0.54, "RPBE": 0.25, "ωB97M-V": -0.77}, "agreement": "The slab's 4 methods with dispersion agree on the sign, and span 0.24 eV, or 31% of r²SCAN+rVV10's value. RPBE, without dispersion, has the opposite sign to r²SCAN+rVV10.", "zero_point_term_to_add_eV": {"r²SCAN+rVV10": 0.07}}, {"quantity": "reverse barrier, for a part of the step", "definition": "The energy of the saddle less that of the path's end.", "eV": {"r²SCAN+rVV10": 0.7, "HSE06-D3(BJ)": 0.69, "rev-vdW-DF2": 0.75, "RPBE": 1.05, "ωB97M-V": 0.71}, "agreement": "The slab's 4 methods with dispersion span 0.06 eV, or 9% of r²SCAN+rVV10's value.", "zero_point_term_to_add_eV": {"r²SCAN+rVV10": -0.09}}, {"quantity": "largest rise", "definition": "Each method's own largest rise from one state to a later one, between the reactants and the products, among the states that it calculated. In r²SCAN+rVV10 it's from the path's end to the products apart.", "eV": {"r²SCAN+rVV10": 1.21, "HSE06-D3(BJ)": 1.22, "rev-vdW-DF2": 1.08, "RPBE": 0.5, "ωB97M-V": 1.26}, "agreement": "The slab's 4 methods with dispersion span 0.18 eV, or 15% of r²SCAN+rVV10's value."}, {"quantity": "adsorption energy", "definition": "The energy of the adsorbed complex less that of the reactants apart. It's negative where the gas binds. The value includes a change of the surface's own, in which La77–O92 and La77–O99 parted. Only places near the reacting sites were searched.", "eV": {"r²SCAN+rVV10": -0.86, "HSE06-D3(BJ)": -0.85, "rev-vdW-DF2": -0.78, "RPBE": -0.25, "ωB97M-V": -0.75}, "agreement": "The slab's 4 methods with dispersion agree on the sign, and span 0.11 eV, or 13% of r²SCAN+rVV10's value. RPBE, without dispersion, has the same sign as r²SCAN+rVV10.", "zero_point_term_to_add_eV": {"r²SCAN+rVV10": 0.11}}, {"quantity": "reaction energy", "definition": "The energy of the products apart less that of the reactants apart. It's negative where the step releases energy. The surface after was relaxed from this path's end, and may not be in its lowest form.", "eV": {"r²SCAN+rVV10": -0.27, "HSE06-D3(BJ)": -0.12, "rev-vdW-DF2": -0.21, "RPBE": -0.73, "ωB97M-V": -0.21}, "agreement": "The slab's 4 methods with dispersion agree on the sign, and span 0.15 eV, or 56% of r²SCAN+rVV10's value. RPBE, without dispersion, has the same sign as r²SCAN+rVV10."}, {"quantity": "reaction energy to the lowest product found", "definition": "The same equation's energy, to the lowest product found, which DFT relaxed from a form that this or a like step had reached. This case's series take this value. In it O88 is bonded to H146, La74, La76, Zr108 and La80; Zr108 is bonded to O100, N135, O145, N111, O93 and O88; O145 is bonded to H147, Zr108 and La80; H146 is bonded to O88.", "eV": {"r²SCAN+rVV10": -0.63, "HSE06-D3(BJ)": -0.42, "rev-vdW-DF2": -0.54, "RPBE": -1.14, "ωB97M-V": -0.61}, "agreement": "The slab's 4 methods with dispersion agree on the sign, and span 0.21 eV, or 33% of r²SCAN+rVV10's value. RPBE, without dispersion, has the same sign as r²SCAN+rVV10."}, {"quantity": "reaction energy before anything leaves", "definition": "The energy of the path's end less that of the reactants apart.", "eV": {"r²SCAN+rVV10": -1.47, "HSE06-D3(BJ)": -1.34, "rev-vdW-DF2": -1.29, "RPBE": -0.8, "ωB97M-V": -1.47}, "agreement": "The slab's 4 methods with dispersion agree on the sign, and span 0.18 eV, or 12% of r²SCAN+rVV10's value. RPBE, without dispersion, has the same sign as r²SCAN+rVV10.", "zero_point_term_to_add_eV": {"r²SCAN+rVV10": 0.16}}, {"quantity": "desorption energy of what leaves", "definition": "The energy of the products apart less that of the path's end. It includes the surface's relaxation afterwards, and no barrier to it was searched for.", "eV": {"r²SCAN+rVV10": 1.21, "HSE06-D3(BJ)": 1.22, "rev-vdW-DF2": 1.08, "RPBE": 0.07, "ωB97M-V": 1.26}, "agreement": "The slab's 4 methods with dispersion agree on the sign, and span 0.18 eV, or 15% of r²SCAN+rVV10's value. RPBE, without dispersion, has the same sign as r²SCAN+rVV10."}], "notes": ["No rate is given, since the barrier or the vibrations that were calculated don't support one."], "states": {"about": "All of these are r²SCAN+rVV10's, unless a key names another method. An atom's number is its place in the cell, and a bonded neighbour is any atom within about 1.3 times the sum of the covalent radii, which at a saddle can be a mere contact. Energies count from the surface before the step, with any arriving gas far away. An imaginary wavenumber is from DFT's curvature along a direction that the optimiser's model gave, so its size is a lower limit. Stiff vibrations are the harmonic ones above 1300 cm⁻¹, of the atoms around the reacting bonds alone. A slab's gap and edges are those of the whole thin slab at its k-points, surface states and underside included, so they aren't the material's own. Where a molecule has no bound empty level, its LUMO is a state of its box. The dipole is the whole cell's, and is positive where its positive end is on top.", "in_order": [{"state": "the surface before the step", "is": "a minimum", "lengths_Å": {"H97–N123": 2.04, "O88–H97": 0.97, "Zr108–N123": 2.13}, "stiff_vibrations_per_cm": [3532], "bonded_neighbours_Å": {"O88": "H97 0.97, La76 2.51, La74 2.64, La80 2.67", "H97": "O88 0.97", "Zr108": "O100 1.94, O93 2.22, N111 2.11, N123 2.13, N135 2.18", "N123": "C124 1.45, C122 1.46, Zr108 2.13"}, "bader_charges_e": {"O88": -1.34, "H97": 0.57, "Zr108": 2.49, "N123": -1.26}, "gap_eV": {"r²SCAN+rVV10": 3.32, "HSE06-D3(BJ)": 4.01}, "band_edges_from_the_vacuum_eV": {"r²SCAN+rVV10": {"highest_filled": -4.47, "lowest_empty": -1.15}, "HSE06-D3(BJ)": {"highest_filled": -5.04, "lowest_empty": -1.04}}, "dipole_e_Å": 0.35}, {"state": "the arriving gas", "is": "a molecule of H₂O", "lengths_Å": {"O145–H146": 0.96}, "stiff_vibrations_per_cm": [1642, 3811, 3913], "bonded_neighbours_Å": {"O145": "H146 0.96, H147 0.96", "H146": "O145 0.96"}, "bader_charges_e": {"O145": -1.13, "H146": 0.57}, "homo_lumo_gap_eV": {"r²SCAN+rVV10": 7.22, "HSE06-D3(BJ)": 7.97}}, {"state": "the adsorbed complex", "is": "a minimum off the path, the lowest that was found with the gas whole, which may lie at another site", "energy_eV": -0.86, "lengths_Å": {"O145–H146": 0.99, "O145–La77": 2.65, "H147–La77": 2.87}, "stiff_vibrations_per_cm": [1550, 3240, 3348, 3473], "bonded_neighbours_Å": {"La77": "O71 2.37, O68 2.41, O65 2.43, O89 2.48, O83 2.64, O145 2.65, O86 2.66", "O145": "H146 0.99, H147 0.99, La77 2.65", "H146": "O145 0.99", "H147": "O145 0.99"}, "bader_charges_e": {"La77": 2.12, "O145": -1.29, "H146": 0.62, "H147": 0.63, "sum over the atoms from the gas": -0.04}, "gap_eV": {"r²SCAN+rVV10": 3.39, "HSE06-D3(BJ)": 4.13}, "dipole_e_Å": 0.22, "other_bonds_since_the_reactants": "La77–O145 formed, and La77–O92 and La77–O99 parted"}, {"state": "the path's start", "is": "a minimum", "energy_eV": -0.8, "lengths_Å": {"Zr108–O145": 2.29, "H146–O88": 1.02, "H97–N123": 2.75, "O145–H146": 1.52, "O88–H97": 0.96, "Zr108–N123": 2.19}, "stiff_vibrations_per_cm": [1637, 2627, 3801, 3829], "bonded_neighbours_Å": {"O88": "H97 0.96, H146 1.02, La76 2.71, La74 2.78", "H97": "O88 0.96", "Zr108": "O100 2.03, O93 2.28, O145 2.29, N111 2.12, N123 2.19, N135 2.19", "N123": "C124 1.44, C122 1.46, Zr108 2.19", "O145": "H147 0.96, Zr108 2.29, La80 2.55", "H146": "O88 1.02"}, "bader_charges_e": {"O88": -1.27, "H97": 0.59, "Zr108": 2.57, "N123": -1.23, "O145": -1.29, "H146": 0.64, "sum over the atoms from the gas": -0.1}, "gap_eV": {"r²SCAN+rVV10": 2.75, "HSE06-D3(BJ)": 3.47}, "dipole_e_Å": 0.12, "other_bonds_since_the_reactants": "La80–O145 formed, and La80–O88 parted"}, {"state": "the saddle", "is": "a saddle", "energy_eV": -0.78, "lengths_Å": {"Zr108–O145": 2.3, "H146–O88": 1.02, "H97–N123": 2.17, "O145–H146": 1.54, "O88–H97": 0.98, "Zr108–N123": 2.22}, "angles_deg": {"H146–O145–Zr108": 97, "N123–Zr108–O145": 84, "O145–H146–O88": 172, "H97–O88–H146": 97, "O88–H97–N123": 141, "Zr108–N123–H97": 96}, "imaginary_wavenumber_per_cm": 80, "stiff_vibrations_per_cm": [1673, 2722, 3584, 3822], "bonded_neighbours_Å": {"O88": "H97 0.98, H146 1.02, La76 2.73, La74 2.77", "H97": "O88 0.98", "Zr108": "O100 2.02, O93 2.28, O145 2.30, N111 2.12, N135 2.19, N123 2.22", "N123": "C124 1.44, C122 1.46, Zr108 2.22", "O145": "H147 0.96, Zr108 2.30, La80 2.54", "H146": "O88 1.02"}, "bader_charges_e": {"O88": -1.28, "H97": 0.6, "Zr108": 2.57, "N123": -1.23, "O145": -1.29, "H146": 0.62}, "gap_eV": {"r²SCAN+rVV10": 2.87, "HSE06-D3(BJ)": 3.6}, "dipole_e_Å": 0.12, "other_bonds_since_the_reactants": "La80–O145 formed, and La80–O88 parted"}, {"state": "the path's end", "is": "a minimum", "energy_eV": -1.47, "lengths_Å": {"Zr108–O145": 2.19, "H146–O88": 0.98, "H97–N123": 1.03, "O145–H146": 1.76, "O88–H97": 1.95, "Zr108–N123": 2.49}, "stiff_vibrations_per_cm": [1308, 1528, 3195, 3478, 3805], "bonded_neighbours_Å": {"O88": "H146 0.98, La74 2.47, La76 2.52", "H97": "N123 1.03", "Zr108": "O100 1.95, O145 2.19, O93 2.22, N111 2.12, N135 2.17, N123 2.49", "N123": "H97 1.03, C124 1.47, C122 1.48, Zr108 2.49", "O145": "H147 0.96, Zr108 2.19, La80 2.53", "H146": "O88 0.98"}, "bader_charges_e": {"O88": -1.32, "H97": 0.43, "Zr108": 2.56, "N123": -1.12, "O145": -1.3, "H146": 0.57}, "gap_eV": {"r²SCAN+rVV10": 3.18, "HSE06-D3(BJ)": 3.82}, "dipole_e_Å": 0.48, "other_bonds_since_the_reactants": "La80–O145 formed, and La80–O88 and La81–O101 parted"}, {"state": "the surface after the step", "is": "a minimum", "lengths_Å": {"Zr108–O145": 2.12, "H146–O88": 0.97, "O145–H146": 1.92}, "stiff_vibrations_per_cm": [3675, 3844], "bonded_neighbours_Å": {"O88": "H146 0.97, La74 2.45, La76 2.50", "Zr108": "O100 1.91, O145 2.12, O93 2.19, N111 2.11, N135 2.15", "O145": "H147 0.96, Zr108 2.12, La80 2.63", "H146": "O88 0.97"}, "bader_charges_e": {"O88": -1.32, "Zr108": 2.52, "O145": -1.3, "H146": 0.57}, "gap_eV": {"r²SCAN+rVV10": 3.34, "HSE06-D3(BJ)": 4.02}, "band_edges_from_the_vacuum_eV": {"r²SCAN+rVV10": {"highest_filled": -4.47, "lowest_empty": -1.13}, "HSE06-D3(BJ)": {"highest_filled": -5.06, "lowest_empty": -1.04}}, "dipole_e_Å": 0.35, "other_bonds_since_the_reactants": "La80–O145 formed, and La80–O88 and La81–O101 parted"}, {"state": "the leaving gas", "is": "a molecule of C₃H₉N", "lengths_Å": {"H97–N123": 1.01}, "stiff_vibrations_per_cm": [1473, 3494], "bonded_neighbours_Å": {"H97": "N123 1.01", "N123": "H97 1.01, C124 1.45, C122 1.45"}, "bader_charges_e": {"H97": 0.33, "N123": -1.03}, "homo_lumo_gap_eV": {"r²SCAN+rVV10": 5.15, "HSE06-D3(BJ)": 5.6}}]}, "structures": {"about": "Positions in Å of the reacting groups and the atoms that hold them, with the vacuum along +z. The slab is periodic in its plane, so two bonded atoms may be printed a cell apart. The minima and saddles are r²SCAN+rVV10's.", "the path's start": "La74 2.06 8.03 15.80; La76 0.03 4.50 16.02; La80 -2.24 8.11 15.93; O88 0.71 6.52 17.70; O93 1.12 9.62 17.54; H97 1.28 6.51 18.47; O100 -1.59 10.15 17.26; Zr108 -0.63 9.72 19.00; N111 -2.21 9.93 20.38; C121 0.28 6.23 21.19; C122 0.17 7.76 21.34; N123 0.73 8.54 20.25; C124 2.16 8.38 20.20; H125 1.33 5.91 21.14; H126 -0.22 5.88 20.28; H127 -0.17 5.73 22.04; H128 -0.89 8.01 21.44; H129 0.64 8.04 22.30; H130 2.62 9.10 19.53; H131 2.51 7.37 19.86; H132 2.62 8.51 21.20; N135 0.18 11.71 19.44; O145 -1.46 7.69 18.33; H146 -0.13 7.02 18.01; H147 -1.75 7.10 19.03", "the saddle": "La74 2.07 8.02 15.80; La76 0.03 4.51 16.07; La80 -2.25 8.11 15.90; O88 0.69 6.58 17.72; O93 1.14 9.61 17.52; H97 1.08 6.88 18.56; O100 -1.57 10.13 17.26; Zr108 -0.61 9.65 18.98; N111 -2.17 9.87 20.39; C121 0.38 6.09 21.16; C122 0.21 7.61 21.24; N123 0.78 8.36 20.13; C124 2.22 8.30 20.17; H125 1.44 5.80 21.14; H126 -0.09 5.68 20.26; H127 -0.07 5.60 22.03; H128 -0.86 7.83 21.30; H129 0.65 7.95 22.20; H130 2.66 8.97 19.43; H131 2.65 7.30 19.99; H132 2.62 8.61 21.16; N135 0.21 11.61 19.48; O145 -1.55 7.66 18.30; H146 -0.23 6.99 17.87; H147 -1.77 7.04 19.00", "the path's end": "La74 2.00 7.93 15.91; La76 0.04 4.63 16.25; La80 -2.28 8.12 15.85; O88 0.94 6.54 17.65; O93 1.00 9.66 17.69; H97 0.92 7.51 19.33; O100 -1.73 10.20 17.28; Zr108 -0.84 9.65 18.93; N111 -2.33 9.59 20.44; C121 0.55 5.81 21.19; C122 -0.04 7.21 21.11; N123 0.67 8.09 20.15; C124 1.93 8.60 20.71; H125 1.59 5.81 21.54; H126 0.53 5.34 20.20; H127 -0.03 5.19 21.88; H128 -1.08 7.16 20.80; H129 -0.03 7.70 22.08; H130 2.48 9.14 19.93; H131 2.57 7.81 21.09; H132 1.72 9.30 21.52; N135 -0.17 11.57 19.70; O145 -1.48 7.68 18.21; H146 0.08 6.98 17.81; H147 -1.69 6.84 18.62"}, "notes_on_the_results": {"doubts": ["At the path's start O145–H146 parted already. No saddle was located for that, and one may lie higher.", "In the adsorbed complex, from which the barrier counts, the gas is bonded to La77 and not to the reacting site. By the saddle that hold has given way to La80–O145, and the value includes that change."]}, "run_times": ["search for the lowest product with the learned potential PET-MAD and D3(BJ), 2 runs (147 to 157 atoms): 583 to 1,297 s each on 16 vCPUs (AMD EPYC, Intel Xeon).", "first guesses at the step's saddles with the learned potential PET-MAD and D3(BJ), 2 runs (147 to 157 atoms): 562 to 1,240 s each on 16 vCPUs (AMD EPYC, Intel Xeon).", "relaxations with a learned potential, and not DFT, 3 runs (134 to 147 atoms): 42 to 59 s each on one shared H100.", "checks of the proposed structures with the learned potential PET-MAD and D3(BJ), 3 runs (147 to 157 atoms): 105 to 290 s each on 8 vCPUs (AMD EPYC, Intel Xeon).", "r²SCAN+rVV10 relaxation in our DFT code, with the learned potential PET-MAD choosing the steps, 18 runs (108 to 147 atoms): 58 to 564 s each on 16 vCPUs (AMD EPYC, AMD EPYC 9755, Intel Xeon).", "r²SCAN+rVV10 single point in our DFT code, with a search for lower electronic states, 21 runs (108 to 147 atoms): 65 to 244 s each on 16 vCPUs (AMD EPYC, AMD EPYC 9755, Intel Xeon, Intel Xeon 6975P-C, Intel Xeon Platinum 8488C).", "r²SCAN+rVV10 relaxation of a molecule in our DFT code, with the learned potential PET-MAD choosing the steps (49 atoms): 73 s on 16 vCPUs (AMD EPYC).", "r²SCAN+rVV10 single point of a molecule in our DFT code, with a search for lower electronic states (49 atoms): 75 s on 16 vCPUs (AMD EPYC).", "relaxations with the learned potential PET-MAD and D3(BJ), 2 runs (134 to 144 atoms): 176 to 267 s each on 16 vCPUs (AMD EPYC).", "search for the step's paths with the learned potential PET-MAD and D3(BJ) (147 atoms): 8,788 s on 16 vCPUs (Intel Xeon).", "searches for saddles and their ends with a learned potential, and not DFT, 3 runs (147 atoms): 38 to 513 s each on one shared H100.", "turning groups about their bonds, with no energies: 3 s on 4 vCPUs (AMD EPYC).", "r²SCAN+rVV10 relaxation of a molecule in our DFT code, with the learned potential PET-MAD choosing the steps, 3 runs (3 to 13 atoms): 12 to 61 s each on 8 vCPUs (AMD EPYC, Intel Xeon).", "r²SCAN+rVV10 single point of a molecule in our DFT code, with a search for lower electronic states, 3 runs (3 to 13 atoms): 15 to 45 s each on 8 vCPUs (AMD EPYC, AMD EPYC 9755).", "r²SCAN+rVV10 search for saddles and their ends in our DFT code, with the learned potential PET-MAD choosing the steps (147 atoms): 1,265 s on 16 vCPUs (AMD EPYC).", "rev-vdW-DF2 single point in our DFT code, with a search for lower electronic states, 2 runs (134 to 144 atoms): 66 to 123 s each on 16 vCPUs (AMD EPYC, AMD EPYC 9755).", "RPBE single point in our DFT code, with a search for lower electronic states, 2 runs (134 to 144 atoms): 56 to 124 s each on 16 vCPUs (AMD EPYC, AMD EPYC 9755).", "HSE06-D3(BJ) single point in our DFT code, with a search for lower electronic states, 2 runs (134 to 144 atoms): 15 to 16 s each on one H100.", "ωB97M-V single point in our DFT code, with a search for lower electronic states, 2 runs (134 to 144 atoms): 33 to 34 s each on one H100.", "rev-vdW-DF2 single point of a molecule in our DFT code, with a search for lower electronic states, 2 runs (3 to 13 atoms): 11 to 35 s each on 8 vCPUs (AMD EPYC, Intel Xeon).", "RPBE single point of a molecule in our DFT code, with a search for lower electronic states, 2 runs (3 to 13 atoms): 6 to 21 s each on 8 vCPUs (AMD EPYC, Intel Xeon).", "HSE06-D3(BJ) single point of a molecule in our DFT code, with a search for lower electronic states, 2 runs (3 to 13 atoms): 12 to 49 s each on 8 vCPUs (AMD EPYC, Intel Xeon).", "ωB97M-V single point of a molecule in our DFT code, with a search for lower electronic states, 2 runs (3 to 13 atoms): 34 to 121 s each on 8 vCPUs (AMD EPYC, Intel Xeon).", "rev-vdW-DF2 single points on 5 structures in our DFT code, with a search for lower electronic states (147 atoms): 818 s on 16 vCPUs (Intel Xeon).", "RPBE single points on 5 structures in our DFT code, with a search for lower electronic states (147 atoms): 253 s on 16 vCPUs (AMD EPYC).", "HSE06-D3(BJ) single points on 5 structures in our DFT code, with a search for lower electronic states (147 atoms): 110 s on one H100.", "ωB97M-V single points on 5 structures in our DFT code, with a search for lower electronic states (147 atoms): 174 s on one H100.", "r²SCAN+rVV10 force constants by finite differences in our DFT code, 6 runs (134 to 147 atoms): 705 to 1,628 s each on 16 vCPUs (AMD EPYC, Intel Xeon, Intel Xeon 6975P-C).", "r²SCAN+rVV10 force constants by finite differences in our DFT code, 2 runs (3 to 13 atoms): 35 to 438 s each on 8 vCPUs (AMD EPYC, Intel Xeon)."]}